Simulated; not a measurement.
{"formula": "VO2", "space_group": "P4/ncc", "property": "band gap", "method": {"name": "HSE06, without phonons or spin–orbit coupling", "program": "dft", "known_error": "In our tests on seven magnetic oxides of Ti or V, HSE06's gap was 0.9 to 2.2 eV wider than the measured one."}, "notes": ["HSE06 can hold up moments and open a false gap in a compound that is really a metal, as many with one d electron or a mixed valence are.", "The remaining notes are on the crystal's structure and ground state.", "r²SCAN+U can choose the wrong magnetic order, or give one to a crystal that really has none.", "A U can give moments to a compound with one d electron that really has none, as it does the metal SrVO₃, and VO₂, whose ions really pair."], "caution": "The crystal's structure or ground state is in some doubt; see the notes after the results.", "structure": {"origin_choice": 2, "cell": {"a": 8.463, "c": 7.63}, "sites": [["V", "16g", 0.0475, 0.7272, 0.1256], ["O", "16g", 0.0905, 0.0889, 0.3757], ["O", "16g", 0.0981, 0.744, 0.3756]], "relaxed_in": "r²SCAN+U (U = 1 eV on V)", "starting_structure": "a calculated one from the Materials Project"}, "values": {"band_gap_eV": 2.47, "gap_type": "direct", "valence_top_at": "M", "conduction_bottom_at": "M", "least_direct_gap_eV": 2.47, "sizes_of_the_largest_moments_within_atomic_spheres_μB": {"V": 0.73, "O": 0.1}}, "measured": ["Measured on VO2 (monoclinic): band gap 0.6 eV (semiconducting phase, approximate value).", "Measured on VO2 (monoclinic, P21/c): band gap 0.7 eV (low-temperature semiconducting phase).", "Measured on VO2 (monoclinic, P21/c): optical gap 0.62 eV (semiconducting phase, just below the 340 K transition, optical measurements)."], "ground_state": {"method": "r²SCAN+U", "program": "dft", "energy_above_hull_meV_per_atom": 15, "band_gap_eV": 0.99, "magnetic_order": "antiferromagnetic"}, "notes_on_the_results": {"notes": ["The conduction bands are as low at A, to within 0.01 eV.", "The remaining notes are on the crystal's structure and ground state.", "The crystal lies 15 meV per atom above another structure of this formula, one from our own calculations in space group P2_1/c.", "Another structure of this formula, a measured one (COD 3000344) in space group P2_1/c, lies 6 meV per atom below the crystal."]}, "run_times": {"this_property": ["HSE06 single point with band energies (48 atoms, 3×3×3 k-mesh, bands at 5 k-points, spin-polarised): 1.9 min on 32 vCPUs (AMD EPYC)."]}}